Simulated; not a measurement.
{"formula": "BaSn4Te5", "space_group": "Immm", "property": "refractive index and optical absorption", "method": {"name": "r²SCAN+rVV10 by independent particles, moved to HSE06's gap, without excitons, local fields, phonons or spin–orbit coupling", "program": "dft", "known_error": "In our tests on 54 crystals with direct gaps over 1.2 eV, it missed the refractive index measured below the gap by 3% on average, while Abbe numbers were about a quarter too high, and absorption near the edge was often only half the measured."}, "notes": ["If p, d or f levels of Te form a band edge, spin–orbit coupling mixes them, which can shrink the spread between polarisations.", "Coordinates of k are in the reciprocal axes of the conventional cell.", "The remaining notes are on the crystal's structure and ground state.", "Without spin–orbit coupling, a narrow gap in r²SCAN+rVV10 of a compound of Sb, Te, Hg or Tl can be too wide as well as too narrow.", "With spin–orbit coupling a gap in r²SCAN+rVV10 is usually too narrow, so it needn't be nearer the real one than the gap without."], "caution": "Some of these results are doubtful; see the notes after them.", "values": {"refractive_index_at_long_wavelengths": 4.93, "electronic_permittivity": 24.3, "refractive_index_at_589_nm": 4.19, "refractive_index_at_589_nm_by_polarisation": {"along a": 4.09, "along b": 3.91, "along c": 4.62}, "birefringence_at_long_wavelengths": 0.623, "birefringence_at_589_nm": 0.713, "abbe_number": null, "onset_of_direct_absorption_at_1_per_μm_eV": 0.86, "onset_above_band_gap_eV": 0.09, "onset_of_direct_absorption_at_10_per_μm_eV": 1.3, "direct_absorption_at_589_nm_per_μm": 88, "efficiency_of_an_ideal_solar_cell_0.5_μm_thick_by_direct_absorption_percent": 23.6}, "structure": {"cell": {"a": 4.562, "b": 6.501, "c": 23.077}, "sites": [["Ba", "2a", 0, 0, 0], ["Sn", "4i", 0, 0, 0.2038], ["Sn", "4i", 0, 0, 0.3976], ["Te", "2d", 0.5, 0, 0.5], ["Te", "4j", 0.5, 0, 0.1108], ["Te", "4j", 0.5, 0, 0.3025]], "relaxed_in": "r²SCAN+rVV10", "starting_structure": "a calculated one from the Alexandria database"}, "ground_state": {"method": "r²SCAN+rVV10", "program": "dft", "energy_above_hull_meV_per_atom": 51, "magnetic_order": "none"}, "notes_on_the_results": {"notes": ["Every transition is moved up by 0.21 eV, which makes the least direct gap 0.81 eV, as in HSE06. The band gap in HSE06 is 0.77 eV, and without phonons nothing is absorbed between the two.", "The transition across r²SCAN+rVV10's least direct gap, at a point near k = (0, 0.45, 0), is allowed: its Kane energy 2|p|²/m is 3.07 eV, as a mean over polarisations (0.00 along a, 9.2 along b and 0.00 along c).", "Some polarisation reaches 1 per μm at 0.82 eV, and at 1.10 eV all of them do, a spread of 0.28 eV. By axis, it is first reached at 1.10 eV along a, 0.82 eV along b and 1.03 eV along c.", "Up to 8 eV, the mean ε₂, smoothed by 0.1 eV, has peaks of 47 at 1.9 eV, 4.3 at 6.0 eV and 4.3 at 7.0 eV.", "Light of 589 nm lies above the direct gap, so the index there is the real part of a complex one, which we haven't tested and which can change fast with the wavelength. The mean index doesn't rise from 656 nm to 486, where it is 6.27 and 3.89, so it has no Abbe number.", "Sunlight (AM1.5G) offers 56.5 mA/cm² above the band gap of 0.77 eV, of which a film 500 nm thick on a mirror, with no reflection at its front, absorbs 52.7. With only the radiative loss of a perfect absorber with that gap, a film's efficiency would be 23.6%.", "Spin–orbit coupling, which is left out, narrows the least direct gap by 0.21 eV, and may move the onsets by as much.", "The onsets share the error of HSE06's gap. In our tests on 27 semiconductors to which it gave under 1 eV, HSE06 missed the measured gap by 0.2 eV on average."]}, "run_times": {"this_property": ["HSE06 single point with band energies (10 atoms, 48 k-points, bands at 9 k-points): 36 s on 16 vCPUs (AMD EPYC).", "r²SCAN+rVV10 single point with independent-particle optics (10 atoms, 96 k-points, 48-point k-mesh for the optics, 137 bands, k·p interpolation between the k-points): 2.0 min on 4 vCPUs (AMD EPYC).", "r²SCAN+rVV10 single point with independent-particle optics (10 atoms, 96 k-points, 1 k-point for the optics, 23 empty bands): 49 s on 4 vCPUs (AMD EPYC).", "Together these used 21 vCPU-minutes."]}}